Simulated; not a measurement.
{"formula": "Sr2PdAl3", "space_group": "R-3m", "property": "relaxed structure and formation energy", "method": {"name": "r²SCAN", "program": "dft", "known_error": "On alloys and other crystals with few anions or none in our tests, it missed measured formation enthalpies by 0.05 eV per atom and volumes by 1.5% on average. Its competing phases and elements may have used any of our builds. Put on one zero, their energies agreed within 0.13 meV per atom in nine of ten, but about one magnetic run in fifty ended in another state."}, "notes": ["A learned potential took the relaxation's first steps, and DFT finished it. No distortion of lower symmetry was looked for, except any that an order of spins or orbitals brings, so the crystal may be unstable against one.", "The hull is built from a list of measured and predicted phases of these elements, in the same method. Most of those were relaxed by a learned potential and then loosely by DFT, which in a few left the potential's cell as it was.", "In our tests the cohesive energies of 22 transition metals missed by 0.4 eV per atom on average, and a compound carries its elements' errors in proportion.", "The states at the Fermi level are averaged over about 0.1 eV.", "The formation energy is relative to fcc Sr (ferromagnetic in r²SCAN, unlike the real metal; the moments lower that metal by about 8 meV per Sr atom), fcc Pd (ferromagnetic in r²SCAN, unlike the real metal; the moments lower that metal by about 10 meV per Pd atom) and fcc Al."], "structure": {"cell": {"a": 5.708, "c": 14.237}, "sites": [["Sr", "6c", 0, 0, 0.3744], ["Pd", "3a", 0, 0, 0], ["Al", "9d", 0.5, 0, 0.5]], "relaxed_in": "r²SCAN", "before_relaxation": {"source": "a calculated one from the Alexandria database", "space_group": "R-3m", "cell": {"a": 5.741, "c": 14.276}, "sites": [["Sr", "6c", 0, 0, 0.3745], ["Pd", "3a", 0, 0, 0], ["Al", "9d", 0.5, 0, 0.5]]}}, "values": {"formation_energy_eV_per_atom": -0.431, "energy_above_hull_meV_per_atom": 98, "cohesive_energy_eV_per_atom": 3.51, "band_gap_eV": 0.0, "states_at_fermi_level_per_eV_per_atom": 0.54, "unenhanced_sommerfeld_coefficient_mJ_per_K2_per_mol_of_atoms": 1.26, "density_g_per_cm3": 4.5, "volume_Å3_per_atom": 22.32, "magnetic_order": "none", "dimensions_of_bonding": 3, "is_polar": false, "nearest_neighbours_Å": {"Al–Al": 2.85, "Pd–Al": 2.89, "Sr–Pd": 3.35}, "neighbours": {"Sr": "3 Pd at 3.35 Å, 9 Al (6 at 3.37 and 3 at 3.39 Å) and 4 Sr (3 at 3.50 and 1 at 3.58 Å)", "Pd": "6 Al at 2.89 Å and 6 Sr at 3.35 Å [icosahedron]", "Al": "4 Al at 2.85 Å, 2 Pd at 2.89 Å and 6 Sr (4 at 3.37 and 2 at 3.39 Å) [icosahedron]"}, "lowest_mixture_of_other_formulas": [{"formula": "SrPdAl2", "space_group": "Cmcm", "share_of_atoms": 0.667, "formation_energy_eV_per_atom": -0.665, "structure_is_by_analogy": true}, {"formula": "Sr8Al7", "space_group": "P2_13", "share_of_atoms": 0.208, "formation_energy_eV_per_atom": -0.244, "structure_is_from": "the Materials Project"}, {"formula": "Sr4Al5", "space_group": "P6_3/mmc", "share_of_atoms": 0.125, "formation_energy_eV_per_atom": -0.282, "structure_is_by_analogy": true}], "energy_above_that_mixture_meV_per_atom": 98}, "notes_on_the_results": {"notes": ["Another structure of this formula, one from Alexandria in space group P6_3/mmc, lies 37 meV per atom below the crystal. That structure has a formation energy of −0.468 eV per atom and 22.5 Å³ per atom, and is listed with 12 atoms in its primitive cell. On its own mesh of k-points, that structure's gap is zero in r²SCAN.", "No lower state came from starting with parallel or opposed spins."]}, "run_times": {"relaxation_and_ground_state": ["The learned potential PET-MAD, first guess at the structure, which DFT may not use (6 atoms): 14 s on 4 vCPUs (AMD EPYC).", "r²SCAN single point, 7 runs: from 3 s (6 atoms, 4×4×4 k-mesh, spin-polarised) to 6 s (12 atoms, 108 k-points, spin-polarised, light settings) on 4 vCPUs (AMD EPYC), summing to 31 s.", "r²SCAN single point, 3 runs (12 atoms, 108 k-points, spin-polarised, light settings): 5 to 15 s each on 16 vCPUs, summing to 29 s.", "r²SCAN relaxation (6 atoms, 7×7×7 k-mesh, 5 steps): 20 s on 4 vCPUs (Intel Xeon).", "r²SCAN relaxation (6 atoms, 9×9×9 k-mesh, 4 steps): 9 s on 16 vCPUs (Intel Xeon).", "r²SCAN single point with band energies (6 atoms, 7×7×7 k-mesh, bands at 189 k-points): 7 s on 4 vCPUs (AMD EPYC).", "Together these used 15 vCPU-minutes."]}}